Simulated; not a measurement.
{"step": "SiCl3I* → SiCl3* + I*", "face": "tetragonal MoSi₂(110)", "about": "Part of a network of reactions for the thermal atomic layer deposition of MoSi2 on itself. The slab was cut from the crystal at rev-vdW-DF2's lattice (a = 3.215, c = 7.867 Å), and is 6.8 Å thick, with its lowest 50% of atoms held and Mo and Si outermost. In rev-vdW-DF2 its surface energy is 8% above that of the lowest face that was tried, (112), at chemical potentials midway between those of the film's equilibria with its two neighbouring solids. In rev-vdW-DF2's tests of this slab with Cl, CO and an adatom, a finer k-mesh than the energies' moved an energy of adsorption by up to 0.005 eV (0.2%), a wider cell (where the site was the same) by 0.007 eV (0.3%), and more held layers by 0.04 eV (2.1%), where the percentages are of those energies' mean size. The film is taken to be this form of the crystal, though it may grow in another, or be amorphous.", "method": "Plane-wave PAW DFT in our DFT code. rev-vdW-DF2 made the structures and vibrations, from starts that learned potentials proposed, and r²SCAN+rVV10, optB88-vdW and RPBE are single points on those structures. optB88-vdW is close kin to rev-vdW-DF2, so their agreement shows little, and RPBE has no dispersion, so it binds large fragments too weakly. A star marks what is adsorbed. Each fragment is alone in its cell on a clean face, where a film that grows is crowded and rough. Energies are electronic, with no zero-point energy unless they say so. The slab is Mo28Si56, with its lowest 42 atoms held, in a cell of 1.25 nm² by 25 Å, with a dipole correction. Its k-mesh is 2×2 shifted for structures and 3×3 for energies, which are extrapolated from a Gaussian smearing of 0.2 eV. Each energy had a search for lower electronic states. rev-vdW-DF2's also tested for a magnet, and the other methods have spin only where it found one. Wavenumbers are with the slab held still, so by the reduced mass the stretch of a bond to one of its atoms is too low, by up to about half where that atom is much the lighter. Reactants and products are each at their lowest found, and apart, from runs that aren't among those timed here. For a metal complex that any cycle doses, a whole silane, H2, O2, O3 and N2O, that is only among the forms in which it lands from the gas. Free molecules and solids were relaxed in rev-vdW-DF2 too, in cells and meshes of their own, and each method has one cutoff for them and the slab. Atoms count as bonded within 1.22 times the sum of their covalent radii plus 0.1 Å, and hollows of different stacking aren't told apart.", "search": "The learned potential PET-MAD began 18 scans and 40 guesses with the bonds half made, and refined the lowest, which it also tried at 24 other places. Another learned potential climbed from 32 copies of the lowest tops. DFT tried 3 of the lowest paths, and a lower one may exist. Moves between sites and conformers are taken to be faster than the step. One calculator jumped between all these structures, which is the likely cause of any warning on its trajectory's energy.", "known_errors": ["Against 15 barriers of small molecules on Ru, Rh, Ir and NiAl, derived from measurements (three are those of functionals that match molecular beams, one of them RPBE), the mean absolute error was 0.41 eV (46% of the mean size) in rev-vdW-DF2, 0.50 (55%) in r²SCAN+rVV10, 0.35 (39%) in optB88-vdW and 0.16 (18%) in RPBE. On average rev-vdW-DF2 put the 7 from the gas 0.56 eV (77%) too low, the 5 splittings on the surface 0.29 eV (31%) too low and the 3 recombinations 0.28 eV (22%) too high. In rev-vdW-DF2, 29 differences between them of over 0.2 eV (0.87 on average) were 58% off, and 86% had the right sign. So rev-vdW-DF2 missed our pass mark (0.2 eV and 25%, with differences under 50% off and 85% right in sign). RPBE met it. Trends between faces are barely tested. No measured case had a halogen, a precursor or a large ligand, or was on Mo or a silicide.", "A random 162 steps were searched again on PET-MAD alone, about three times as hard and from another seed. In rev-vdW-DF2 its top was over 0.1 eV lower (about 14% of a typical barrier) in 24, and that much higher in 11. Only 10 of the lower ones were converged saddles that lead to the products, and those were at most 0.5 eV lower.", "As a test of the program alone, VASP made r²SCAN+rVV10 single points on the same structures for 1099 steps of smaller fragments without spin. Its barriers differed from our DFT code's by a mean 0.004 eV (0.6% of their mean size), and by at most 0.03."], "outcome": "The top is a saddle that was converged on DFT's forces, with a negative curvature along its mode. DFT relaxations from its two sides gave the structures before and after it. Those could stop at 0.05 eV/Å, so either may be a shelf and no true minimum.", "top_above_the_reactants_eV": {"rev-vdW-DF2": 0.16, "r²SCAN+rVV10": 0.2, "optB88-vdW": 0.19, "RPBE": 0.28, "range": "0.12 eV, 58% of their mean size (0.04 eV without RPBE)"}, "top_above_the_free_molecule_eV": {"rev-vdW-DF2": -2.14, "r²SCAN+rVV10": -1.92, "optB88-vdW": -2.13, "RPBE": -0.48, "range": "1.66 eV, 100% of their mean size (0.22 eV without RPBE)", "signs": "agree"}, "reaction_energy_eV": {"rev-vdW-DF2": -0.46, "r²SCAN+rVV10": -0.49, "optB88-vdW": -0.44, "RPBE": -0.5, "range": "0.06 eV, 13% of their mean size (0.05 eV without RPBE)", "signs": "agree"}, "rates": {"about": "By transition-state theory, at kT/h over the highest in free energy of the top and the two sides, with no tunnelling, diffusion or count of equivalent paths. Where two fragments meet, a constant is per site, and is to be multiplied by both coverages. The adsorbate's atoms vibrate harmonically on a rigid slab, with imaginary modes and those under 50 cm⁻¹ raised to that, which understates the entropy of what is loosely bound.", "°C": [200, 300, 400], "forward": {"rev-vdW-DF2_zero_point_change_to_the_top_eV": -0.01, "rev-vdW-DF2_prefactor_over_the_top_at_300_°C_per_s": "2.2e+12", "log10_rate_constant_per_s": {"rev-vdW-DF2": [10.8, 11.0, 11.2], "r²SCAN+rVV10": [10.3, 10.7, 10.9], "optB88-vdW": [10.4, 10.7, 11.0], "RPBE": [9.5, 10.0, 10.4], "range": [1.3, 1.0, 0.8], "range_without_RPBE": [0.5, 0.3, 0.3]}}, "backward": {"rev-vdW-DF2_zero_point_change_to_the_top_eV": -0.01, "rev-vdW-DF2_prefactor_over_the_top_at_300_°C_per_s": "2.2e+12", "log10_rate_constant_per_s": {"rev-vdW-DF2": [5.9, 7.0, 7.8], "r²SCAN+rVV10": [5.1, 6.4, 7.3], "optB88-vdW": [5.7, 6.9, 7.7], "RPBE": [4.2, 5.6, 6.6], "range": [1.7, 1.4, 1.2], "range_without_RPBE": [0.8, 0.6, 0.5]}}, "from_the_gas": {"about": "Of an ideal gas that is trapped at every collision, and then either leaves or takes this step, on 15 sites a nm².", "collisions_per_site_and_s_at_10_Pa": [5000.0, 4500.0, 4200.0], "log10_chance_per_collision": {"rev-vdW-DF2": [0.0, 0.0, 0.0], "r²SCAN+rVV10": [0.0, 0.0, 0.0], "optB88-vdW": [0.0, 0.0, 0.0], "RPBE": [-0.2, -0.6, -1.0], "range": [0.2, 0.6, 1.0], "range_without_RPBE": [0.0, 0.0, 0.0]}}}, "in_rev-vdW-DF2": {"apart": {"SiCl3I*": "Si to 1 Si; Cl to 1 Mo (×2); I to 1 Mo", "SiCl3*": "Cl to 1 Mo (×2); Si to 1 Mo and 1 Si", "I*": "I to 1 Mo"}, "along_the_path": {"before": {"eV_against_the_top_on_the_structures_mesh": -0.17, "parting_Si2–I5_Å": 2.72, "bonded": "Si to 1 Si; Cl to 1 Mo (×2); I to 1 Mo"}, "top": {"eV_against_the_top_on_the_structures_mesh": 0.0, "parting_Si2–I5_Å": 2.9, "bonded": "Si to 1 Si; Cl to 1 Mo (×2); I to 1 Mo"}, "after": {"eV_against_the_top_on_the_structures_mesh": -0.22, "parting_Si2–I5_Å": 3.88, "bonded": "Si to 2 Mo and 2 Si; Cl to 1 Mo (×2); I to 1 Mo"}}, "at_the_top": {"bonds_to_the_slab_Å": {"Si2–Si(s)": [2.4], "Cl3–Mo(s)": [2.53], "Cl4–Mo(s)": [2.52], "I5–Mo(s)": [2.86]}, "own_bonds_Å": {"Cl1–Si2": 2.1, "Si2–Cl3": 2.39, "Si2–Cl4": 2.4, "Si2–I5": 2.9}, "bader_charge_e": -0.96, "bader_charges_e": {"Cl1": -0.7, "Si2": 1.29, "Cl3": -0.62, "Cl4": -0.61, "I5": -0.33}, "work_function_eV": {"clean": 4.45, "with_it": 5.0}, "d_band_centre_of_the_bonded_atoms_when_clean_eV": -0.11, "largest_move_of_a_slab_atom_Å": 0.09, "wavenumbers_cm-1": "32i 39 51 54 72 101 108 140 158 194 197 209 238 255 492", "structure_Å": "Cl1 0.00 0.00 3.82; Si2 -1.47 0.29 2.35; Cl3 -0.92 2.61 2.40; Cl4 -1.81 -2.09 2.40; I5 -4.28 0.81 2.82; Si(s) -2.02 0.38 0.02; Mo(s) -0.32 2.43 -0.05; Mo(s) -1.20 -2.16 -0.05; Mo(s) -4.59 0.88 -0.02"}}, "run_times": ["a search for a fragment's poses with the learned potential PET-MAD (89 atoms): 793 s on 16 vCPUs (AMD EPYC).", "a search for a step's saddles with the learned potential PET-MAD (89 atoms): 610 s on 16 vCPUs (Intel Xeon).", "rev-vdW-DF2 search for a saddle and its ends in our DFT code, with the learned potential PET-MAD choosing the steps, 2 runs (89 atoms): 272 to 5,207 s each on 16 vCPUs (AMD EPYC, Intel Xeon).", "rev-vdW-DF2 relaxation of a slab in our DFT code (84 atoms): 23 s on 16 vCPUs (AMD EPYC).", "rev-vdW-DF2 single point on a slab in our DFT code, with a search for lower electronic states, 3 runs (84 to 89 atoms): 23 to 313 s each on 16 vCPUs (AMD EPYC).", "r²SCAN+rVV10 single point on a slab in our DFT code, with a search for lower electronic states, 2 runs (84 to 89 atoms): 89 to 103 s each on 16 vCPUs (AMD EPYC).", "optB88-vdW single point on a slab in our DFT code, with a search for lower electronic states, 2 runs (84 to 89 atoms): 34 s each on 16 vCPUs (AMD EPYC).", "RPBE single point on a slab in our DFT code, with a search for lower electronic states, 2 runs (84 to 89 atoms): 32 to 37 s each on 16 vCPUs (AMD EPYC).", "searches for saddles and their ends with a learned potential, and not DFT (89 atoms): 12 s on one shared H100.", "rev-vdW-DF2 force constants of an adsorbate by finite differences in our DFT code (89 atoms): 335 s on 16 vCPUs (AMD EPYC)."]}